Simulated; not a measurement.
{"material": "amorphous Si₄₀Al₃₁Hf₂₉ oxynitride with 13% N", "nominal_atomic_percent": {"Al": 11.35, "Hf": 10.61, "N": 8.24, "O": 55.16, "Si": 14.64}, "how_its_cells_were_made": "The learned potential PET-MAD-S 1.6 cooled 6 melts of about 100 atoms (starting temperature 4000 to 4500 K) at 88 to 98 K/ps, with its pressure corrected to DFT's, to 45% of their starting temperature, and then to 300 K in a few ps. VASP, in r²SCAN+rVV10 without spin, then relaxed each glass's atoms and volume at 0 K. Springs kept the hot anions from pairing. So fast a quench leaves more disorder than a real glass has, and the composition may really crystallise or unmix.", "cell": "Number 6 of 6. One cell's values scatter about the glass's.", "atoms_in_the_cell": {"Al": 11, "Hf": 11, "N": 9, "O": 55, "Si": 15}, "structure": {"method": "A learned potential's quench, last relaxed in r²SCAN+rVV10 by our DFT code.", "cubic_cell_side_angstrom": 10.868, "positions_angstrom": {"Al": [[1.82, 1.41, 7.46], [4.66, 8.27, 0.34], [3.33, 6.14, 2.45], [10.1, 9.01, 4.9], [7.77, 10.38, 6.58], [8.45, 5.09, 8.89], [8.31, 7.66, 7.57], [8.5, 5.36, 4.2], [7.95, 7.66, 10.43], [10.23, 3.55, 4.92], [5.48, 3.55, 8.53]], "Hf": [[5.23, 9.18, 6.46], [2.46, 10.24, 5.05], [5.41, 4.38, 5.04], [9.81, 10.24, 9.49], [8.1, 2.11, 10.31], [2.72, 7.08, 5.62], [6.43, 10.03, 9.55], [9.99, 6.09, 1.09], [7.24, 10.44, 3.37], [6.16, 6.4, 2.69], [5.17, 6.46, 8.28]], "N": [[7.04, 3.78, 9.47], [0.99, 8.93, 4.4], [8.35, 5.82, 10.62], [8.36, 8.79, 9.03], [7.92, 3.28, 1.09], [2.96, 5.0, 1.05], [5.79, 5.27, 0.87], [8.34, 6.24, 2.61], [9.83, 5.23, 5.4]], "O": [[0.84, 0.52, 6.21], [5.24, 8.58, 8.39], [6.89, 8.35, 2.76], [9.14, 0.47, 7.69], [5.51, 4.66, 7.12], [4.2, 6.86, 10.18], [6.47, 3.62, 3.37], [0.15, 9.73, 0.09], [10.16, 1.5, 10.12], [0.39, 7.05, 10.79], [6.56, 10.52, 5.17], [8.09, 0.08, 10.4], [4.75, 2.04, 8.12], [9.33, 10.49, 5.5], [6.37, 8.3, 10.8], [3.81, 8.81, 4.8], [4.54, 5.63, 3.62], [2.64, 0.59, 3.53], [2.41, 0.16, 8.47], [5.51, 2.42, 5.59], [10.58, 7.32, 2.68], [1.12, 6.49, 6.6], [9.53, 6.19, 7.92], [6.44, 10.75, 7.7], [1.76, 2.6, 1.91], [4.12, 0.12, 6.25], [8.02, 1.33, 3.0], [1.22, 3.46, 10.35], [4.54, 10.03, 0.04], [9.62, 2.22, 5.82], [0.29, 9.48, 8.19], [8.89, 8.2, 0.96], [4.44, 7.42, 1.87], [7.14, 6.42, 8.3], [3.5, 3.02, 3.82], [9.69, 7.82, 6.15], [9.56, 3.7, 9.27], [4.02, 1.61, 1.45], [0.67, 2.5, 8.03], [1.86, 8.44, 1.61], [6.86, 5.77, 4.74], [9.02, 9.16, 3.49], [6.0, 1.16, 10.57], [2.93, 2.3, 6.31], [2.25, 8.69, 9.77], [7.26, 8.6, 6.48], [9.0, 3.69, 3.59], [4.54, 7.07, 6.48], [1.05, 3.31, 4.74], [5.78, 10.79, 2.17], [2.13, 6.75, 3.57], [0.28, 4.63, 1.61], [2.57, 8.86, 6.98], [4.37, 4.63, 9.41], [3.2, 4.85, 5.6]], "Si": [[7.18, 4.59, 0.2], [4.55, 1.66, 6.59], [0.03, 2.81, 9.46], [8.52, 7.94, 2.51], [1.14, 7.97, 3.01], [1.13, 8.47, 0.1], [2.56, 3.46, 5.11], [10.38, 6.33, 6.5], [3.0, 1.91, 2.67], [5.05, 0.52, 0.86], [10.08, 0.82, 6.37], [1.9, 9.49, 8.36], [7.79, 2.92, 2.77], [4.28, 5.34, 0.02], [1.6, 3.93, 1.0]]}}, "density": {"method": "The volume that VASP's r²SCAN+rVV10 gave after the learned potential's quench.", "known_error": "It was 4% from the measured density (root mean square) in 45 oxide glasses and dense films.", "g_per_cm3": 4.77}, "thermal_conductivity": {"method": "Calculated by the harmonic theory of Allen and Feldman, in r²SCAN+rVV10 without spin, by our plane-wave PAW DFT code. That relaxed the cell's atoms again at its volume, to 0.003 eV/Å, and found its force constants by perturbation theory, at 500 eV and Γ. They were interpolated to 4×4×4 wavevectors, with the long-ranged forces of the Born charges. A mode's diffusivity sums its couplings to the others by the heat flux, and we gave that sum's delta function a Gaussian's standard deviation of 1.4 meV, which is four spacings of the lower half of the modes. The modes have Bose–Einstein statistics, and the structure is frozen at every temperature. Anharmonicity, the long free paths of sound waves, any electrons' heat and a film's interfaces are left out.", "known_error": "It usually reads low, and it failed its check on films. For about 55 bulk oxide glasses at room temperature, it gave a median 0.8 of the measured value, and 0.65 to 1.1 for eight in ten. About a quarter of those were measured as diffusivities, which we multiplied by our own heat capacities. For 19 oxide and nitride films the median was 0.8 too, but that range was 0.5 to 1.6, and it predicted the changes between one laboratory's films no better than assuming none. In–Zn and In–Ga–Zn oxides read 0.45 to 0.75, and no oxide of Hf or Zr could be checked. Other temperatures are nearly unchecked, and the cold values can be much lower still, as Si₃N₄'s was at 100 K.", "at_300_k_w_per_m_k": 0.736, "along_x_y_and_z_at_300_k_w_per_m_k": [0.748, 0.75, 0.711], "by_temperature_w_per_m_k": {"100 K": 0.329, "150 K": 0.476, "200 K": 0.588, "250 K": 0.673, "300 K": 0.736, "400 K": 0.822, "500 K": 0.875, "600 K": 0.908}}, "dielectric_response": {"method": "Perturbation theory in r²SCAN+rVV10 by our DFT code, on a shifted 2×2×2 mesh, with the ions' part from the harmonic modes at Γ. One soft mode can dominate that part in a cell.", "known_error": "These weren't themselves checked against measurements. In 356 oxide cells both constants were a median 2% above those of a method in VASP, whose static constant erred by about 25% against measured oxides. That one was 1.6 to 1.8 times too high for five of nine films with much La or Zr, and only 0.4 to 0.6 of the four highest measured constants, those of Nb₂O₅, SrTa₂O₆, LaLuO₃ and a bismuth borate.", "electronic_dielectric_constant": 3.16, "static_dielectric_constant": 8.42, "mean_born_charges_e": {"Al": 2.74, "Hf": 4.41, "N": -2.32, "O": -1.96, "Si": 3.35}}, "run_times": ["r²SCAN+rVV10 relaxation, perturbation theory with a field and Allen–Feldman sums in our DFT code (101 atoms): 656 s on 16 vCPUs (AMD EPYC)."]}